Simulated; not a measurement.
{"step": "SiF3* → SiF2* + F*", "face": "Rh(211)", "about": "Part of a network of reactions for the thermal atomic layer deposition of Rh on itself. The slab was cut from the crystal at rev-vdW-DF2's lattice (a = 3.811 Å), and is 8.4 Å thick, with its lowest 50% of atoms held. It has (111) terraces three atoms wide, between (100) steps. In rev-vdW-DF2's tests of this slab with Cl, CO and an adatom, a finer k-mesh than the energies' moved an energy of adsorption by up to 0.02 eV (1.3%), a wider cell (where the site was the same) by 0.006 eV (0.4%), and more held layers by 0.03 eV (1.7%), where the percentages are of those energies' mean size. The clean slab has no moment in rev-vdW-DF2, but r²SCAN+rVV10 has a magnetic state that is 2 meV an atom lower, which isn't used.", "method": "Plane-wave PAW DFT in our DFT code. rev-vdW-DF2 made the structures and vibrations, from starts that learned potentials proposed, and r²SCAN+rVV10, optB88-vdW and RPBE are single points on those structures. optB88-vdW is close kin to rev-vdW-DF2, so their agreement shows little, and RPBE has no dispersion, so it binds large fragments too weakly. A star marks what is adsorbed. Each fragment is alone in its cell on a clean face, where a film that grows is crowded and rough. Energies are electronic, with no zero-point energy unless they say so. The slab is Rh72, with its lowest 36 atoms held, in a cell of 1.07 nm² by 22.5 Å, with a dipole correction. Its k-mesh is 2×2 shifted for structures and 3×3 for energies, which are extrapolated from a Gaussian smearing of 0.2 eV. Each energy had a search for lower electronic states. rev-vdW-DF2's also tested for a magnet, and the other methods have spin only where it found one. Wavenumbers are with the slab held still, so by the reduced mass the stretch of a bond to one of its atoms is too low, by up to about half where that atom is much the lighter. Reactants and products are each at their lowest found, and apart, from runs that aren't among those timed here. Atoms count as bonded within 1.22 times the sum of their covalent radii plus 0.1 Å, and hollows of different stacking aren't told apart.", "search": "The learned potential PET-MAD began 18 scans and 40 guesses with the bonds half made, and refined the lowest, which it also tried at 24 other places. Another learned potential climbed from 32 copies of the lowest tops. DFT tried 4 of the lowest paths, and a lower one may exist. Moves between sites and conformers are taken to be faster than the step. One calculator jumped between all these structures, which is the likely cause of any warning on its trajectory's energy.", "known_errors": ["Against 15 barriers of small molecules on Ru, Rh, Ir and NiAl, derived from measurements (three are those of functionals that match molecular beams, one of them RPBE), the mean absolute error was 0.41 eV (46% of the mean size) in rev-vdW-DF2, 0.50 (55%) in r²SCAN+rVV10, 0.35 (39%) in optB88-vdW and 0.16 (18%) in RPBE. On average rev-vdW-DF2 put the 7 from the gas 0.56 eV (77%) too low, the 5 splittings on the surface 0.29 eV (31%) too low and the 3 recombinations 0.28 eV (22%) too high. In rev-vdW-DF2, 29 differences between them of over 0.2 eV (0.87 on average) were 58% off, and 86% had the right sign. So rev-vdW-DF2 missed our pass mark (0.2 eV and 25%, with differences under 50% off and 85% right in sign). RPBE met it. Trends between faces are barely tested. No measured case had a halogen, a precursor or a large ligand, or was on Mo or a silicide.", "A random 162 steps were searched again on PET-MAD alone, about three times as hard and from another seed. In rev-vdW-DF2 its top was over 0.1 eV lower (about 14% of a typical barrier) in 24, and that much higher in 11. Only 10 of the lower ones were converged saddles that lead to the products, and those were at most 0.5 eV lower.", "As a test of the program alone, VASP made r²SCAN+rVV10 single points on the same structures for 1099 steps of smaller fragments without spin. Its barriers differed from our DFT code's by a mean 0.004 eV (0.6% of their mean size), and by at most 0.03."], "outcome": "The top is a saddle that was converged on DFT's forces, with a negative curvature along its mode. DFT relaxations from its two sides gave the structures before and after it. Those could stop at 0.05 eV/Å, so either may be a shelf and no true minimum.", "top_above_the_reactants_eV": {"rev-vdW-DF2": 0.76, "r²SCAN+rVV10": 0.72, "optB88-vdW": 0.84, "RPBE": 0.98, "range": "0.26 eV, 32% of their mean size (0.12 eV without RPBE)"}, "reaction_energy_eV": {"rev-vdW-DF2": 0.36, "r²SCAN+rVV10": 0.31, "optB88-vdW": 0.47, "RPBE": 0.48, "range": "0.17 eV, 42% of their mean size (0.16 eV without RPBE)", "signs": "agree"}, "rates": {"about": "By transition-state theory, at kT/h over the highest in free energy of the top and the two sides, with no tunnelling, diffusion or count of equivalent paths. Where two fragments meet, a constant is per site, and is to be multiplied by both coverages. The adsorbate's atoms vibrate harmonically on a rigid slab, with imaginary modes and those under 50 cm⁻¹ raised to that, which understates the entropy of what is loosely bound.", "°C": [200, 300, 400], "forward": {"rev-vdW-DF2_zero_point_change_to_the_top_eV": -0.05, "rev-vdW-DF2_prefactor_over_the_top_at_300_°C_per_s": "3.4e+12", "log10_rate_constant_per_s": {"rev-vdW-DF2": [4.9, 6.2, 7.2], "r²SCAN+rVV10": [5.3, 6.6, 7.5], "optB88-vdW": [4.0, 5.6, 6.6], "RPBE": [2.6, 4.4, 5.6], "range": [2.7, 2.2, 1.9], "range_without_RPBE": [1.3, 1.0, 0.9]}}, "backward": {"rev-vdW-DF2_zero_point_change_to_the_top_eV": 0.0, "rev-vdW-DF2_prefactor_over_the_top_at_300_°C_per_s": "1.7e+12", "log10_rate_constant_per_s": {"rev-vdW-DF2": [7.9, 8.7, 9.2], "r²SCAN+rVV10": [7.8, 8.6, 9.1], "optB88-vdW": [8.2, 8.9, 9.4], "RPBE": [7.0, 7.9, 8.5], "range": [1.2, 1.0, 0.9], "range_without_RPBE": [0.4, 0.3, 0.3]}}}, "in_rev-vdW-DF2": {"apart": {"SiF3*": "Si to 1 Rh", "F*": "F to 2 Rh", "SiF2*": "Si to 4 Rh"}, "along_the_path": {"before": {"eV_against_the_top_on_the_structures_mesh": -0.66, "parting_Si2–F3_Å": 1.65, "bonded": "Si to 4 Rh"}, "top": {"eV_against_the_top_on_the_structures_mesh": 0.0, "parting_Si2–F3_Å": 2.34, "bonded": "Si to 3 Rh; F to 2 Rh"}, "after": {"eV_against_the_top_on_the_structures_mesh": -0.31, "parting_Si2–F3_Å": 3.46, "bonded": "Si to 4 Rh; F to 2 Rh"}}, "at_the_top": {"bonds_to_the_slab_Å": {"Si2–Rh(s)": [2.32, 2.46, 2.79], "F3–Rh(s)": [2.11, 2.37]}, "own_bonds_Å": {"F1–Si2": 1.61, "Si2–F4": 1.61}, "bader_charge_e": -0.19, "bader_charges_e": {"F1": -0.85, "Si2": 2.17, "F3": -0.66, "F4": -0.85}, "work_function_eV": {"clean": 5.15, "with_it": 5.68}, "d_band_centre_of_the_bonded_atoms_when_clean_eV": -1.76, "largest_move_of_a_slab_atom_Å": 0.1, "wavenumbers_cm-1": "217i 53 88 105 126 179 196 209 338 391 794 830", "structure_Å": "F1 0.00 0.00 1.90; Si2 -0.45 1.18 0.90; F3 -2.64 0.58 1.46; F4 -0.77 2.39 1.93; Rh(s) -1.04 0.85 -1.32; Rh(s) -0.68 3.46 -0.70; Rh(s) 1.41 1.70 -0.62; Rh(s) -4.50 0.86 0.03; Rh(s) -2.44 -0.95 0.02"}}, "run_times": ["a search for a fragment's poses with the learned potential PET-MAD (76 atoms): 616 s on 16 vCPUs (Intel Xeon).", "a search for a step's saddles with the learned potential PET-MAD (76 atoms): 363 s on 16 vCPUs (AMD EPYC).", "rev-vdW-DF2 search for a saddle and its ends in our DFT code, with the learned potential PET-MAD choosing the steps, 2 runs (76 atoms): 560 to 808 s each on 16 vCPUs (AMD EPYC, Intel Xeon).", "rev-vdW-DF2 relaxation of a slab in our DFT code (72 atoms): 34 s on 16 vCPUs (AMD EPYC).", "rev-vdW-DF2 single point on a slab in our DFT code, with a search for lower electronic states, 3 runs (72 to 76 atoms): 15 to 432 s each on 16 vCPUs (AMD EPYC, Intel Xeon).", "r²SCAN+rVV10 single point on a slab in our DFT code, with a search for lower electronic states, 2 runs (72 to 76 atoms): 139 to 209 s each on 16 vCPUs (AMD EPYC, Intel Xeon).", "optB88-vdW single point on a slab in our DFT code, with a search for lower electronic states, 2 runs (72 to 76 atoms): 33 to 104 s each on 16 vCPUs (AMD EPYC, Intel Xeon).", "RPBE single point on a slab in our DFT code, with a search for lower electronic states, 2 runs (72 to 76 atoms): 38 to 55 s each on 16 vCPUs (AMD EPYC, Intel Xeon).", "searches for saddles and their ends with a learned potential, and not DFT (76 atoms): 18 s on one shared H100.", "rev-vdW-DF2 force constants of an adsorbate by finite differences in our DFT code (76 atoms): 751 s on 16 vCPUs (Intel Xeon)."]}